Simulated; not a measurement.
{"guest": "N", "face": "Ru(0001)", "about": "N in place of Ru, from the face inwards. That bears on whether it gathers at the face of a growing film of Ru, or is buried in it. The face was cut from the crystal with a = 2.71, c = 4.28 Å.", "method": "Plane-wave PAW DFT in VASP 6.6.1, with its usual datasets at 450 eV. rev-vdW-DF2 made the structures, from the proposals of the learned potential PET-MAD. RPBE, BEEF-vdW and r²SCAN+rVV10 are single points on those, with all lengths scaled to each one's own lattice. The face is an ideal one, in a small cell with no other defect, and energies are electronic unless they say otherwise. The slab is Ru54, 10.6 Å thick with its lowest 18 atoms held, in a cell of 0.57 nm² by 24.2 Å. Its k-mesh is 3×3 for structures and 4×4 shifted for energies, which are extrapolated from a Gaussian smearing of 0.2 eV, and have a dipole correction. The slab's runs have no spin, and each state was tested for a magnet from one start in rev-vdW-DF2. Against rev-vdW-DF2's, lengths are +0.9% in RPBE, +0.8% in BEEF-vdW, -0.3% in r²SCAN+rVV10. The guest is counted from NH3 less 3/2 H2, in the gas, and the atom that it replaces from solid Ru.", "search": "One Ru atom was replaced in each of 3 of its planes. At each site, PET-MAD relaxed 32 starts up to 1.5 Å off the site, and DFT the lowest one or two that stayed within 2.4 Å of it and left the other atoms on theirs. Any structure in which whole planes of the film had slid was set aside, even if lower, since these values are for the unfaulted film. The guest may be lower between the atoms, on top of the face, or where a neighbour has filled the site, none of which is sought here, and nor is any barrier.", "known_errors": ["Our check against measurements, mostly quoted ones, had only lone atoms in pure metals, with no halogen and only two on a lattice site. It added the interstitials' zero-point energies. For the deepest H's energy against the enthalpy of solution in the bulk, in 14 cases (H), rev-vdW-DF2 was off by a mean 0.11 eV (24% of their mean size), and by 21% in the changes between them, which met our mark. The first figure is 42% in RPBE, 52% in BEEF-vdW and 23% in r²SCAN+rVV10. For the face's state against the deepest, beside the enthalpy of segregation, in 15 cases (C, S, Si and H), rev-vdW-DF2 was off by a mean 0.29 eV (23% of their mean size), and by 56% in the changes between them, which missed our mark. The first figure is 25% in RPBE, 25% in BEEF-vdW and 30% in r²SCAN+rVV10. Those on a lattice site were off by 0.70 eV (50%) and 0.75 eV (79%), against measurements that we had marked beforehand as weak.", "In random samples, the differences between a case's states and tops moved by a mean 0.01 eV (1% of their mean size) and at most 0.10 eV, in 174 cases, with two more k-points each way in rev-vdW-DF2. Lone atoms' formation energies then moved by a mean 0.01 eV (1% of their mean size) and at most 0.14 eV, in 171 cases. The Bader charges' grid wasn't tested.", "Our DFT code, a second code with its own datasets, differed on the energies between states and tops by a mean 0.02 eV (1% of their mean size) and at most 0.14 eV, in 122 cases, and in r²SCAN+rVV10 by a mean 0.02 eV (1% of their mean size) and at most 0.15 eV, in 122 cases. It didn't repeat the formation energies.", "On lattice sites, a larger slab moved those differences in rev-vdW-DF2 by a mean 0.11 eV (13% of their mean size) and at most 0.53 eV, in 18 cases, and the formation energies by a mean 0.09 eV (5% of their mean size) and at most 0.59 eV, in 20 cases.", "Between the atoms, a larger slab moved those differences in rev-vdW-DF2 by a mean 0.08 eV (4% of their mean size) and at most 0.37 eV, in 9 cases, and the formation energies by a mean 0.05 eV (4% of their mean size) and at most 0.20 eV, in 9 cases.", "With three times the starts, on the same potential, 1 of 119 states and 1 of 15 tops were new or over 0.05 eV lower."], "sites": [{"site_under_the_outermost_atoms_Å": 0.0, "the_guest_lies": "beside or over the vacancy, rather than in it", "formation_energy_eV": {"rev-vdW-DF2": 1.7, "RPBE": 1.87, "BEEF-vdW": 1.68, "r²SCAN+rVV10": 1.83, "range": "0.19 eV, 11% of their mean size", "signs": "agree"}, "energy_over_that_at_4.2_Å_eV": {"rev-vdW-DF2": -2.4, "RPBE": -2.46, "BEEF-vdW": -2.52, "r²SCAN+rVV10": -2.48, "range": "0.12 eV, 5% of their mean size", "signs": "agree"}, "in_rev-vdW-DF2": {"move_off_the_site_Å": 2.26, "height_over_the_clean_face's_outermost_atoms_Å": 1.12, "nearest_neighbours_Å": {"Ru": [1.83, 1.83]}, "bader_charge_e": -0.74, "largest_move_of_a_film_atom_Å": 0.12, "it_and_its_neighbours_Å": "N 0.00 0.00 1.12; Ru -0.33 1.46 0.07; Ru 1.10 -1.01 0.07"}}, {"site_under_the_outermost_atoms_Å": 2.1, "the_guest_lies": "beside or over the vacancy, rather than in it", "formation_energy_eV": {"rev-vdW-DF2": 3.58, "RPBE": 3.84, "BEEF-vdW": 3.68, "r²SCAN+rVV10": 3.75, "range": "0.26 eV, 7% of their mean size", "signs": "agree"}, "energy_over_that_at_4.2_Å_eV": {"rev-vdW-DF2": -0.52, "RPBE": -0.5, "BEEF-vdW": -0.52, "r²SCAN+rVV10": -0.56, "range": "0.06 eV, 11% of their mean size", "signs": "agree"}, "in_rev-vdW-DF2": {"move_off_the_site_Å": 1.92, "height_over_the_clean_face's_outermost_atoms_Å": -0.85, "nearest_neighbours_Å": {"Ru": [1.93, 1.93, 1.98, 2.06, 2.06]}, "bader_charge_e": -0.94, "largest_move_of_a_film_atom_Å": 0.19, "it_and_its_neighbours_Å": "N 0.00 0.00 -0.85; Ru -0.02 -1.68 0.10; Ru 1.44 0.86 0.10; Ru -1.50 0.87 0.10; Ru -1.46 -0.77 -2.09; Ru -0.06 1.65 -2.09"}}, {"site_under_the_outermost_atoms_Å": 4.2, "the_guest_lies": "beside or over the vacancy, rather than in it", "formation_energy_eV": {"rev-vdW-DF2": 4.09, "RPBE": 4.33, "BEEF-vdW": 4.2, "r²SCAN+rVV10": 4.31, "range": "0.24 eV, 6% of their mean size", "signs": "agree"}, "in_rev-vdW-DF2": {"move_off_the_site_Å": 1.74, "height_over_the_clean_face's_outermost_atoms_Å": -5.1, "nearest_neighbours_Å": {"Ru": [1.97, 1.97, 2.01, 2.01, 2.07]}, "bader_charge_e": -0.94, "largest_move_of_a_film_atom_Å": 0.13, "it_and_its_neighbours_Å": "N 0.00 0.00 -5.10; Ru -1.46 0.92 -4.14; Ru 1.46 0.92 -4.14; Ru 1.39 -0.74 -6.34; Ru -1.39 -0.74 -6.34; Ru 0.00 1.67 -6.32"}}], "doubts": ["Some of these results are doubtful; see the notes after them."], "notes_on_the_results": {"doubts": ["The state at 0.0 Å isn't the lowest that was found. A structure with the guest over 2.4 Å from the site lies 0.57 eV lower, in rev-vdW-DF2 on the structures' mesh, and such structures weren't sought for themselves."]}, "run_times": ["a search with the learned potential PET-MAD, 4 runs (54 atoms): 44 to 124 s each on 16 vCPUs (AMD EPYC).", "rev-vdW-DF2 single point on a slab in our DFT code, 4 runs (54 atoms): 50 to 306 s each on 16 vCPUs (AMD EPYC, Intel Xeon).", "r²SCAN+rVV10 single point on a slab in our DFT code, 4 runs (54 atoms): 150 to 917 s each on 16 vCPUs (AMD EPYC, Intel Xeon)."]}